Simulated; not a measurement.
{"formula": "CdInAlTeSe3", "space_group": "P1", "property": "refractive index and optical absorption", "method": {"name": "r²SCAN+rVV10 by independent particles, moved to HSE06's gap, without excitons, local fields, phonons or spin–orbit coupling", "program": "dft", "known_error": "In our tests on 54 crystals with direct gaps over 1.2 eV, it missed the refractive index measured below the gap by 3% on average, while Abbe numbers were about a quarter too high, and absorption near the edge was often only half the measured."}, "notes": ["If p, d or f levels of Te form a band edge, spin–orbit coupling mixes them, which can shrink the spread between polarisations.", "The onsets share the error of HSE06's gap. In our tests on 150 semiconductors to which it gave 1 to 4 eV, HSE06 missed the measured gap by 0.3 eV on average, and was up to about 1 eV too narrow in ionic ones.", "The remaining notes are on the crystal's structure and ground state.", "The gap in r²SCAN+rVV10 is typically 20 to 30% too narrow, by our tests."], "caution": "Some of these results are doubtful; see the notes after them.", "values": {"refractive_index_at_long_wavelengths": 2.59, "electronic_permittivity": 6.7, "refractive_index_at_589_nm": 2.88, "refractive_index_at_589_nm_by_polarisation": {"at 54° from a": 2.8, "at 38° from b": 2.85, "at 34° from c": 2.99}, "birefringence_at_long_wavelengths": 0.076, "birefringence_at_589_nm": 0.188, "abbe_number": null, "onset_of_direct_absorption_at_1_per_μm_eV": 2.26, "onset_above_band_gap_eV": 0.13, "onset_of_direct_absorption_at_10_per_μm_eV": 3.01, "direct_absorption_at_589_nm_per_μm": 0, "efficiency_of_an_ideal_solar_cell_0.5_μm_thick_by_direct_absorption_percent": 16.6}, "structure": {"cell": {"a": 5.843, "b": 5.911, "c": 7.055, "alpha": 113.46, "beta": 113.93, "gamma": 90.77}, "sites": [["Cd", "1a", 0, 0, 0], ["In", "1a", 0.2298, 0.7407, 0.4887], ["Al", "1a", 0.4851, 0.5159, 0.0021], ["Te", "1a", 0.6182, 0.1656, 0.7202], ["Se", "1a", 0.1085, 0.5888, 0.7422], ["Se", "1a", 0.4045, 0.3848, 0.2546], ["Se", "1a", 0.8311, 0.879, 0.2533]], "relaxed_in": "r²SCAN+rVV10", "starting_structure": "a calculated one from the Open Quantum Materials Database"}, "ground_state": {"method": "r²SCAN+rVV10", "program": "dft", "energy_above_hull_meV_per_atom": 27, "magnetic_order": "none"}, "notes_on_the_results": {"notes": ["Every transition is moved up by 0.41 eV, which makes the least direct gap 2.13 eV, as in HSE06. That is also its band gap.", "The transition across r²SCAN+rVV10's least direct gap, at Γ, is allowed: its Kane energy 2|p|²/m is 3.38 eV, as a mean over polarisations.", "Some polarisation reaches 1 per μm at 2.15 eV, and at 2.45 eV all of them do, a spread of 0.31 eV. The first polarisation lies at 22° from c and the last at 52° from a, 89° apart.", "Up to 9 eV, the mean ε₂, smoothed by 0.1 eV, has a peak of 11 at 5.6 eV.", "The mean index rises by 0.2718 from 656 to 486 nm, for an Abbe number of 6.9, which doesn't count, since the crystal absorbs at or near those wavelengths.", "Sunlight (AM1.5G) offers 11.9 mA/cm² above the band gap of 2.13 eV, of which a film 500 nm thick on a mirror, with no reflection at its front, absorbs 9.9. With only the radiative loss of a perfect absorber with that gap, a film's efficiency would be 16.6%.", "Spin–orbit coupling, which is left out, narrows the least direct gap by 0.12 eV, and may move the onsets by as much. The absorption at 589 nm could then be much stronger."]}, "run_times": {"this_property": ["HSE06 single point (7 atoms, 4×4×4 k-mesh): 21 s on 16 vCPUs (Intel Xeon).", "r²SCAN+rVV10 single point with independent-particle optics (7 atoms, 100 k-points, 86 bands, k·p interpolation between the k-points): 1.8 min on 4 vCPUs (Intel Xeon).", "r²SCAN+rVV10 single point with independent-particle optics (7 atoms, 100 k-points, 1 k-point for the optics, 14 empty bands): 79 s on 4 vCPUs (Intel Xeon).", "Together these used 18 vCPU-minutes."]}}